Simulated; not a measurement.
{"formula": "Sr2Ca2Bi2S", "space_group": "I4/mmm", "property": "Seebeck coefficient against doping and temperature", "of": {"carriers": "electrons"}, "method": {"name": "Boltzmann equation at a constant relaxation time, on r²SCAN's bands with spin–orbit coupling and without rVV10", "program": "The DFT code and BoltzTraP2 26.3.1", "known_error": "In our tests on 18 doped crystals with gaps under 1 eV in r²SCAN, it missed 76 measured coefficients by 24 μV/K in the median, and nine in ten by under 100. Our checks add no k-points between the lines that a note describes, so a value can occasionally be off by several times what they show, above all where many bands cross near an edge, as in a supercell."}, "notes": ["Each mass is that of one parabolic band with as many electrons and the same conductivity or Seebeck coefficient. Those are of the electrons alone, and count the undoped crystal's own among them.", "The values without an axis are for grains of all orientations side by side.", "While one sign of carrier conducts, the coefficient depends on how the relaxation time changes with energy, and not on its length. The second set of values has scattering in proportion to the density of states, which in doped crystals missed measurements by more, nearly always falling short, and sometimes had the wrong sign.", "Doping only moves the Fermi level in the static crystal's bands, which is crude at 10²¹ per cm³. Phonon drag and polarons are left out, and whether the crystal can be so doped or so heated isn't calculated.", "The remaining notes are on the crystal's structure and ground state.", "Without spin–orbit coupling, the gap in r²SCAN+rVV10 of a compound of Pb, Bi or Po can be far wider than the real one, as it is in PbTe and Bi₂Te₃.", "With spin–orbit coupling a gap in r²SCAN+rVV10 is usually too narrow, so it needn't be nearer the real one than the gap without."], "caution": "Some of these results are doubtful; see the notes after them.", "values": {"net_doping_per_cm3": [1e+18, 1e+19, 1e+20, 1e+21], "seebeck_coefficient_microvolt_per_K": {"300 K": [-353, -170, -60, -37], "600 K": [-462, -272, -133, -71], "900 K": [-327, -358, -200, -103]}, "seebeck_coefficient_with_scattering_by_density_of_states_microvolt_per_K": {"300 K": [-299, -119, -5, -22], "600 K": [-386, -195, -35, -18], "900 K": [-262, -251, -80, -10]}, "seebeck_coefficient_by_axis_microvolt_per_K": {"a": {"300 K": [-352, -169, -61, -36], "600 K": [-463, -274, -136, -68], "900 K": [-388, -361, -202, -99]}, "c": {"300 K": [-361, -177, -49, null], "600 K": [-451, -264, -102, -109], "900 K": [36, -325, -177, -159]}}, "conductivity_over_relaxation_time_1e18_per_ohm_m_s": {"300 K": [0.095, 0.9, 6.7, 36], "600 K": [0.078, 0.76, 6.0, 35], "900 K": [0.095, 0.6, 5.1, 33]}, "conductivity_over_relaxation_time_by_axis_1e18_per_ohm_m_s": {"a": {"300 K": [0.13, 1.2, 9.0, 52], "600 K": [0.11, 1.0, 8.2, 50], "900 K": [0.12, 0.82, 7.1, 46]}, "c": {"300 K": [0.027, 0.26, 2.1, 5.4], "600 K": [0.023, 0.22, 1.6, 6.1], "900 K": [0.041, 0.17, 1.3, 7.0]}}, "undoped_seebeck_coefficient_microvolt_per_K": {"300 K": null, "600 K": -30, "900 K": -8}, "undoped_seebeck_coefficient_with_scattering_by_density_of_states_microvolt_per_K": {"300 K": null, "600 K": null, "900 K": null}, "undoped_seebeck_coefficient_by_axis_microvolt_per_K": {"a": {"300 K": -509, "600 K": -227, "900 K": -123}, "c": {"300 K": 927, "600 K": 470, "900 K": 344}}, "undoped_conductivity_over_relaxation_time_1e18_per_ohm_m_s": {"300 K": 2.8e-06, "600 K": 0.0045, "900 K": 0.072}, "undoped_conductivity_over_relaxation_time_by_axis_1e18_per_ohm_m_s": {"a": {"300 K": 2.7e-06, "600 K": 0.0048, "900 K": 0.081}, "c": {"300 K": 2.9e-06, "600 K": 0.0038, "900 K": 0.053}}, "undoped_carriers_of_each_sign_per_cm3": {"300 K": 15000000000000.0, "600 K": 3e+16, "900 K": 5.9e+17}, "fermi_level_above_the_conduction_band_bottom_eV": {"300 K": [-0.04, 0.03, 0.19, 0.43], "600 K": [-0.15, -0.02, 0.15, 0.42], "900 K": [-0.27, -0.11, 0.1, 0.39]}, "conductivity_mass_in_electron_masses": {"300 K": [0.3, 0.31, 0.42, 0.78], "600 K": [0.36, 0.37, 0.47, 0.8], "900 K": [0.46, 0.47, 0.55, 0.86]}, "seebeck_mass_in_electron_masses": {"300 K": [0.33, 0.34, 0.44, 1.2], "600 K": [0.4, 0.41, 0.56, 1.2], "900 K": [0.54, 0.56, 0.69, 1.2]}, "highest_power_factor_over_relaxation_time_1e10_W_per_m_K2_s": {"300 K": 5.3, "600 K": 18, "900 K": 35}, "doping_at_that_power_factor_per_cm3": {"300 K": 6e+20, "600 K": 7e+20, "900 K": 1e+21}, "seebeck_coefficient_at_that_power_factor_microvolt_per_K": {"300 K": -47, "600 K": -80, "900 K": -103}, "with_a_coefficient_of_at_least_100_microvolt_per_K": {"highest_power_factor_over_relaxation_time_1e10_W_per_m_K2_s": {"300 K": 2.7, "600 K": 16}, "doping_at_that_power_factor_per_cm3": {"300 K": 2e+19, "600 K": 4e+20}, "seebeck_coefficient_at_that_power_factor_microvolt_per_K": {"300 K": -139, "600 K": -101}}, "gap_of_these_bands_eV": 0.65}, "structure": {"cell": {"a": 5.201, "c": 17.346}, "sites": [["Sr", "4e", 0, 0, 0.1738], ["Ca", "4c", 0, 0.5, 0], ["Bi", "4e", 0, 0, 0.3684], ["S", "2a", 0, 0, 0]], "relaxed_in": "r²SCAN+rVV10", "starting_structure": "a calculated one from the Alexandria database"}, "ground_state": {"method": "r²SCAN+rVV10", "program": "dft", "energy_above_hull_meV_per_atom": 0, "magnetic_order": "none"}, "notes_on_the_results": {"notes": ["The undoped crystal's own electrons and holes change the coefficient by 10 μV/K or more up to 10¹⁸ per cm³ at 900 K, and the second set's often at heavier doping and lower temperature too. Those values hang on the gap, and on giving electrons and holes the same relaxation time. r²SCAN usually makes a gap too narrow. HSE06 gives these bands a gap of 0.77 eV.", "The bands have a gap of 0.65 eV, against a gap of 1.10 eV without spin–orbit coupling.", "Within 0.3 eV of their bottom, the conduction bands have minima at the zone-boundary point k = (0, 0, 1) (one valley) and at Γ (one valley, 0.21 eV higher). Here k is in the reciprocal axes of the conventional cell. Valleys with a barrier of under 15 meV between them count as one. Where two bands cross, the interpolation can make the crossing look like a valley.", "The sums count the calculated bands' states within 1.2 eV of the band edges, with BoltzTraP2's limit on the Fermi function's argument (fd._FD_XMAX) set to 60. For the second set, our script finds the mean squared velocity at each energy in bins of 0.005 meV, on up to eight randomly shifted k-meshes.", "BoltzTraP2 interpolated the bands from 189 k-points that symmetry leaves distinct, and misses further points near the edges by about 1 meV. The crystal's lattice planes lie up to 8.7 Å apart, so each k-point near a band edge was put on a line of 12 across the zone, at right angles to those planes. As a check, the sums were repeated with lines of half as many, and with a Fourier series that is smoother from one line to the next, each time with other random shifts. That changes the given tables of Seebeck coefficients and conductivities by 4% or less, with a coefficient's size taken as at least 86 μV/K and at most 500. Any that it changes by over 5%, or doesn't give, is null, as is an axis's coefficient wherever its conductivity is. So is any mass or power factor that rests on one, or itself changes by over 10%, or whose best doping isn't settled.", "The undoped values hang on the gap, and the coefficient above all on the assumption that electrons and holes have the same relaxation time. At 300 and 600 K they hold only for a perfect crystal, since a real one's defects can outnumber so few carriers.", "The highest power factor is sought among the dopings of 10¹⁷ to 10²¹ per cm³ that give the coefficient the carriers' own sign, and leave the Fermi level within 0.5 eV of the gap. At 900 K it is still rising at one of those limits. At 300 and 600 K its coefficient is under 100 μV/K in size, so the carriers' own conduction of heat would leave a poor thermoelectric."]}, "run_times": {"this_property": ["r²SCAN single point, 2 runs (7 atoms): 6 s (36 k-points) and 9 s (147 k-points) on 4 vCPUs (AMD EPYC).", "r²SCAN single point with band energies, 2 runs (7 atoms, 36 k-points): 6 s (bands at 12 k-points) and 15 s (bands at 50 k-points) on 4 vCPUs (AMD EPYC).", "r²SCAN+SOC single point with band energies, 3 runs (7 atoms, 36 k-points): from 12 s (bands at 26 k-points) to 16 s (bands at 47 k-points) on 16 vCPUs (Intel Xeon), summing to 43 s.", "r²SCAN+SOC single point with band energies (7 atoms, 36 k-points, bands at 14 k-points): 32 s on 4 vCPUs (Intel Xeon).", "r²SCAN+SOC single point with band energies (7 atoms, 36 k-points, bands at 112 k-points): 2.8 min on 4 vCPUs (Intel Xeon).", "BoltzTraP2, band interpolation and Boltzmann transport, 3 runs (7 atoms, 9 bands): from 12 s (189 irreducible k-points) to 16 s (141 irreducible k-points) on 4 vCPUs (AMD EPYC), summing to 43 s.", "BoltzTraP2, band interpolation and search for valleys (7 atoms, 9 bands, 83 irreducible k-points): 5 s on 4 vCPUs (AMD EPYC).", "Together these used 30 vCPU-minutes."]}}